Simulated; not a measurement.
{"formula": "CoCO3", "space_group": "R-3c", "property": "relaxed structure and ground state", "method": {"name": "rVV10", "program": "VASP 6.6.1", "in_general": "The crystal is relaxed with density functional theory in VASP, a plane-wave PAW code, using rVV10, a nonlocal van der Waals functional, with spin. DFT starts from a learned potential's guess (PET-MAD or PET-OMat) where that lies near the starting structure, and from the starting structure too where the guess goes far. A few collinear magnetic orders are tried wherever a moment survives, and the relaxation keeps the starting symmetry unless such an order lowers it. All this is at 0 K, for perfectly ordered crystals, without zero-point energy, spin–orbit coupling or a Hubbard U. VASP gives the energies, forces and stresses, and our own optimiser moves the atoms and the cell, with the stress corrected for the finite cutoff.", "caveats": ["This functional's exchange is a GGA's, which makes a magnetic insulator's gap far too narrow, or closes it. In our test rev-vdW-DF2 gave NiCl₂ 1.0 eV, where HSE06 gave 4.2."]}, "notes": ["This functional's exchange is a GGA's, which makes a magnetic insulator's gap far too narrow, or closes it. In our test rev-vdW-DF2 gave NiCl₂ 1.0 eV, where HSE06 gave 4.2."], "values": {"volume_Å3_per_atom": 9.5, "density_g_per_cm3": 4.16, "formation_energy_eV_per_atom": -1.244, "band_gap_eV": 0.58, "least_direct_gap_eV": 0.75, "magnetic_order": "antiferromagnetic", "net_spin_moment_μB_per_formula_unit": 0.0, "largest_atomic_spin_moment_μB": 2.48}, "structure": {"cell": {"a": 4.699, "c": 14.911}, "sites": [["Co", "6b", 0, 0, 0], ["C", "6a", 0, 0, 0.25], ["O", "18e", 0.2765, 0, 0.25]], "relaxed_in": "rVV10", "starting_structure": "a measured one from the Crystallography Open Database", "before_relaxation": {"space_group": "R-3c", "cell": {"a": 4.662, "c": 14.963}, "sites": [["Co", "6b", 0, 0, 0], ["C", "6a", 0, 0, 0.25], ["O", "18e", 0.2766, 0, 0.25]]}}, "measured": ["Measured at an unlisted temperature: a = 4.662 Å and c = 14.963 Å (Pertlik, Acta Crystallographica C, 1986; COD 9007713). The relaxed volume is 1.2% larger. In the measured cell, the relaxed fractional coordinates put every atom within 0.01 Å of its measured place."], "notes_on_the_results": {"notes": ["Relaxed CoCO₃: space group R-3c, 10 atoms in the primitive cell, 9.50 Å³ per atom, 4.16 g/cm³", "Neighbours: Co has 6 O at 2.12 Å [CoO₆ octahedron]. C has 3 O at 1.30 Å. O has 1 C at 1.30 Å and 2 Co at 2.12 Å. The shortest Co–Co distance is 3.68 Å.", "Formation energy: −1.244 eV per atom, from ferromagnetic hcp Co (space group P6_3/mmc), graphite (space group P6_3/mmc) and O₂ molecules.", "Magnetism: antiferromagnetic, with no net moment. Spins are opposed in all of the Co–Co pairs at 3.68 Å and in none at 4.70 Å. The spins form alternating (001) layers, 2.5 Å apart. The moments within atomic spheres, whose radii are about 0.4 of each atom's shortest bond and so grow with it, are Co ±2.48 μB.", "This is the lowest state found from seven collinear starts. On the structure relaxed from parallel spins, rougher runs with fewer k-points give the states these energies in meV per Co, by the share of Co–Co pairs that are opposed: this order (all at 3.68 Å and none at 4.70 Å), −27; 1/3 at 3.68 Å and 2/3 at 4.70 Å, −18.2; 2/3 at 3.68 Å and 2/3 at 4.70 Å, −18.1; half at 3.68 Å and 2/3 at 4.70 Å, −16.8; parallel, 0. With the full k-points, and relaxed only where that promised a gain, this state lies 27 meV per Co below parallel spins. Relaxing this order promised next to no gain, so its structure is the one to which the parallel start relaxed. The list leaves out further states, from −14.4 up.", "Band gap (rVV10): 0.58 eV, indirect, from the zone-boundary point k = (0, 0.5, 1) to the zone-boundary point k = (0, 0, 1.5). The least direct gap is 0.75 eV, at the zone-boundary point k = (0, 0, 1.5). Here k is in the reciprocal axes of the conventional cell."]}, "run_times": {"this_calculation": ["VASP, rVV10 single point, 8 runs (10 atoms): from 22 s (108 k-points, light settings) to 93 s (200 k-points, spin-polarised) on 16 vCPUs (AMD EPYC), summing to 7.1 min.", "VASP, rVV10 single point, 4 runs (20 atoms, spin-polarised, light settings): from 55 s (50 k-points) to 1.8 min (54 k-points) on 32 vCPUs (AMD EPYC), summing to 5.7 min.", "The learned potential PET-OMat, finite-difference Hessian to precondition DFT's relaxation, 2 runs (10 atoms): 8 to 12 s each on 4 vCPUs.", "VASP, rVV10 relaxation, 2 runs (10 atoms, spin-polarised, 3 steps): 70 s (100 k-points) and 3.3 min (200 k-points) on 16 vCPUs (AMD EPYC).", "VASP, rVV10 single point with band energies (10 atoms, 200 k-points, bands at 283 k-points, spin-polarised): 4.9 min on 16 vCPUs (AMD EPYC).", "Together these used 7.5 vCPU-hours."]}}